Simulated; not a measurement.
{"formula": "AgScV2O7", "space_group": "C2", "property": "band gap under pressure", "method": {"name": "r²SCAN, from cells of slightly less and more volume with the shape and atoms relaxed, at 0 K", "program": "dft", "known_error": "In our tests of r²SCAN on nine mostly stiff crystals without moments, the gap's dE/d ln V was on average 1.0 eV from the measured one and its dE/dP 7 meV per GPa, though a soft crystal's error per GPa can be many times that."}, "notes": ["The remaining notes are on the crystal's structure and ground state.", "r²SCAN puts Cu's and Ag's filled d levels too high, so such a compound's gap is typically 0.8 to 1.5 eV too narrow, and can close."], "caution": "Some of these results are doubtful; see the notes after them.", "structure": {"cell": {"a": 7.296, "b": 8.554, "c": 4.951, "beta": 103.48}, "sites": [["Ag", "2a", 0, 0, 0], ["Sc", "2a", 0, 0.6077, 0], ["V", "4c", 0.2082, 0.2661, 0.4141], ["O", "2b", 0, 0.1931, 0.5], ["O", "4c", 0.1252, 0.7846, 0.2859], ["O", "4c", 0.1613, 0.4393, 0.2528], ["O", "4c", 0.2239, 0.635, 0.8028]], "relaxed_in": "r²SCAN", "starting_structure": "a calculated one from the Open Quantum Materials Database"}, "values": {"gap_slope_with_pressure_meV_per_GPa": null, "gap_slope_with_log_volume_eV": null, "least_direct_gap_slope_with_log_volume_eV": null, "hydrostatic_bulk_modulus_GPa": 90.9}, "ground_state": {"method": "r²SCAN", "program": "dft", "energy_above_hull_meV_per_atom": 0, "band_gap_eV": 2.11, "magnetic_order": "none"}, "notes_on_the_results": {"notes": ["With 2% less and more volume (steps of 0.02 in ln V), and the shape and atoms relaxed, the pressure changes by +1.81 and −1.83 GPa, which is a bulk modulus of 90.9 GPa. Each 1% of volume changes a by 0.21%, b by 0.64% and c by 0.20%, and the angles too.", "The r²SCAN gap changes by −16 meV when squeezed and by +32 meV when stretched. Those make no single slope. The squeezed side alone gives a dE/d ln V of 0.82 eV and the stretched side 1.60, and neither counts as a result.", "The least direct gap changes by −6 meV when squeezed and by +22 meV when stretched. Those make no single slope. The squeezed side alone gives a dE/d ln V of 0.30 eV and the stretched side 1.09, and neither counts as a result."]}, "run_times": {"this_property": ["r²SCAN relaxation in a fixed cell, 9 runs (11 atoms, 288 k-points): from 15 s (2 steps) to 30 s (5 steps) on 16 vCPUs (AMD EPYC), summing to 3.6 min.", "r²SCAN single point with band energies, 3 runs (11 atoms, 60 k-points, bands at 83 k-points): 19 to 36 s each on 4 vCPUs (AMD EPYC), summing to 75 s.", "Together these used 63 vCPU-minutes."]}}